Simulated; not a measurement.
{"material": "amorphous Ta₀.₇Ca₀.₃O₁.₄₉N₀.₃₇ on GaN", "family": "amorphous insulators on GaN and silicon carbide", "design": {"channel": "GaN", "host": "Ta", "guest": "Ca", "share": 0.3, "nitrogen": 0.2}, "what": "one cell of amorphous Ta₀.₇Ca₀.₃O₁.₄₉N₀.₃₇", "formula": "Ca11Ta25N13O54", "method": "Quenched from the melt with the learned potential PET-MAD, which also gave the vibrations, and relaxed with its cell in r²SCAN (our DFT code). The gap with vibrations is from one snapshot, so its difference from the gap at rest is noisy. A gap is at Γ. It passes over one filled level for every 20 anions, and up to as many empty ones that are spread over fewer than ten atoms. The optical permittivity is from r²SCAN in VASP.", "check_against_measurements": {"summary": "Barriers for holes were compared with 18 photoemission values from three groups, mostly of simple oxides on GaN. A change of insulator within one group's values was 0.63 eV off, against 1.03 eV for predicting no change, but among the metal oxides alone it was hardly better than predicting no change. Barriers for electrons failed the same check (1.6 eV off, no better than no change), and oxynitrides, the interface's own dipole and the other properties are unchecked.", "properties": {"barrier for holes": {"bar": "missed, with an error in a change of 0.63 eV, where 0.5 was allowed and predicting no change gives 1.03", "least_change_taken_as_resolved": "0.65 eV"}}, "failed": {"barrier for electrons": "an error in a change of 1.63 eV, against a bar of 0.50 and 1.60 for predicting no change"}}, "known_limit": "Against 12 measured cases on GaN and SiC, ten of this method's conduction edges were within about 0.8 eV, as often high as low. MgO's was about 3 eV too low, and that of an oxide of Al and Ti 1.5 eV too high. So a change in the barrier for electrons between insulators was no better than predicting none.", "caveats": ["By our own rule, a cell is partly crystallised if its cations' strongest Bragg peak is over half a perfect crystal's. Glassy ones have 0.15 to 0.4 of it, and some lie between.", "The hybrid's gaps of these glasses can miss those of real films by about 2 eV either way. Silica's is 9.9 eV against a measured 8.9 (Afanas'ev and Stesmans, 2000), and MgO's barriers on GaN are 2.3 eV for holes and 0.1 for electrons, against a measured 1.2 and 2.8 (Supardan and colleagues, 2019)."], "quench_ps": 13.8, "partly_crystallised": false, "density_g_cm3": 6.508, "optical_permittivity_zz": 4.066, "gap_ev": {"r2scan": 3.308, "hse06": 4.182, "dielectric_dependent_pbe0": 4.905, "dielectric_dependent_pbe0_with_vibrations": 4.717}, "cations": {"Ca": {"anions_around": 6.273, "median_bond_angstrom": 2.414}, "Ta": {"anions_around": 5.44, "median_bond_angstrom": 1.977}}, "largest_force_left_ev_angstrom": 0.058, "structure_from_learned_potential": {"lattice_angstrom": [[11.771, 0.0, 0.0], [0.0, 11.771, 0.0], [0.0, 0.0, 11.771]], "sites_fractional": [["O", 0.1668, 0.5652, 0.3317], ["O", 0.0322, 0.2768, 0.3446], ["O", 0.1911, 0.153, 0.7732], ["O", 0.0139, 0.2284, 0.9195], ["Ta", 0.1121, 0.7216, 0.3792], ["Ta", 0.5285, 0.2786, 0.7057], ["N", 0.7842, 0.2101, 0.4247], ["Ta", 0.0713, 0.4442, 0.2992], ["O", 0.2618, 0.7673, 0.3388], ["N", 0.0496, 0.7379, 0.2069], ["Ca", 0.8513, 0.2022, 0.0249], ["O", 0.6158, 0.322, 0.0681], ["Ta", 0.0305, 0.1503, 0.779], ["O", 0.4971, 0.156, 0.82], ["N", 0.738, 0.628, 0.1942], ["Ca", 0.1686, 0.8927, 0.8747], ["Ca", 0.3342, 0.3748, 0.5318], ["Ta", 0.891, 0.7077, 0.2565], ["N", 0.259, 0.7255, 0.017], ["Ta", 0.4903, 0.7778, 0.6279], ["O", 0.7152, 0.4336, 0.3474], ["Ta", 0.2867, 0.0347, 0.0876], ["Ta", 0.7507, 0.0585, 0.6585], ["Ca", 0.1273, 0.378, 0.9736], ["O", 0.8457, 0.8651, 0.2218], ["O", 0.1476, 0.7039, 0.7658], ["O", 0.2988, 0.7935, 0.6029], ["O", 0.7756, 0.0037, 0.0036], ["N", 0.9662, 0.3227, 0.7076], ["N", 0.9328, 0.7083, 0.4047], ["Ta", 0.3994, 0.7747, 0.0766], ["N", 0.3277, 0.0349, 0.9307], ["O", 0.157, 0.9466, 0.0734], ["Ca", 0.4126, 0.6553, 0.3576], ["N", 0.5608, 0.3946, 0.8067], ["O", 0.2508, 0.3004, 0.3656], ["O", 0.3773, 0.9155, 0.1532], ["O", 0.4179, 0.3584, 0.1943], ["O", 0.4039, 0.1503, 0.1591], ["N", 0.824, 0.9834, 0.5365], ["Ta", 0.8026, 0.3177, 0.7265], ["Ta", 0.1035, 0.6976, 0.0518], ["Ca", 0.7647, 0.5941, 0.6505], ["Ca", 0.5355, 0.9658, 0.8632], ["O", 0.2969, 0.2838, 0.9565], ["O", 0.6145, 0.5609, 0.9854], ["O", 0.5277, 0.3447, 0.5471], ["Ta", 0.2728, 0.2859, 0.2105], ["O", 0.4792, 0.6732, 0.1669], ["Ta", 0.6618, 0.4142, 0.9316], ["Ta", 0.8919, 0.1926, 0.313], ["O", 0.4784, 0.7951, 0.4692], ["O", 0.0246, 0.4491, 0.4626], ["O", 0.8865, 0.7211, 0.7622], ["O", 0.8608, 0.1396, 0.742], ["O", 0.7566, 0.406, 0.5869], ["O", 0.9612, 0.5566, 0.6519], ["O", 0.2499, 0.0881, 0.4443], ["Ta", 0.9834, 0.9729, 0.5199], ["Ca", 0.883, 0.5953, 0.9159], ["O", 0.0892, 0.8841, 0.4153], ["O", 0.006, 0.0758, 0.376], ["O", 0.0211, 0.8659, 0.6367], ["Ca", 0.0326, 0.9515, 0.2213], ["O", 0.8059, 0.4502, 0.0375], ["O", 0.6315, 0.7171, 0.6451], ["O", 0.0159, 0.0041, 0.8336], ["O", 0.754, 0.2754, 0.8806], ["Ca", 0.3133, 0.9088, 0.4552], ["Ta", 0.7958, 0.4685, 0.2], ["O", 0.1231, 0.6727, 0.5397], ["O", 0.1581, 0.2993, 0.5642], ["O", 0.0559, 0.5565, 0.9974], ["O", 0.0177, 0.7875, 0.958], ["O", 0.872, 0.079, 0.1956], ["O", 0.3645, 0.274, 0.7005], ["Ta", 0.332, 0.1822, 0.8464], ["O", 0.4848, 0.9193, 0.6919], ["N", 0.6744, 0.2077, 0.6477], ["Ta", 0.2766, 0.64, 0.6406], ["O", 0.1913, 0.1471, 0.1669], ["Ta", 0.737, 0.9754, 0.1499], ["O", 0.1916, 0.491, 0.6793], ["O", 0.7065, 0.96, 0.7703], ["O", 0.572, 0.2617, 0.3364], ["O", 0.8475, 0.3013, 0.2007], ["O", 0.3429, 0.5664, 0.5153], ["Ta", 0.0214, 0.7108, 0.6745], ["Ta", 0.1279, 0.1782, 0.4621], ["Ta", 0.6486, 0.6982, 0.0719], ["Ta", 0.0571, 0.4273, 0.6155], ["O", 0.7665, 0.7407, 0.9802], ["Ca", 0.8592, 0.8813, 0.8717], ["O", 0.4118, 0.6554, 0.7217], ["O", 0.5111, 0.7899, 0.9669], ["N", 0.0496, 0.1022, 0.5926], ["O", 0.6368, 0.1014, 0.175], ["O", 0.6342, 0.8541, 0.1409], ["Ta", 0.5376, 0.24, 0.1854], ["O", 0.7795, 0.4694, 0.8063], ["Ta", 0.6759, 0.3256, 0.4606], ["N", 0.9399, 0.524, 0.2386], ["N", 0.1574, 0.3885, 0.1663]]}, "structure_after_r2scan": {"lattice_angstrom": [[11.849, 0.454, 0.389], [0.454, 11.943, 0.047], [0.389, 0.047, 10.866]], "sites_fractional": [["O", 0.1656, 0.5464, 0.2951], ["O", 0.009, 0.2756, 0.3695], ["O", 0.1998, 0.1166, 0.7809], ["O", 0.022, 0.2226, 0.9287], ["Ta", 0.1502, 0.6988, 0.3431], ["Ta", 0.5216, 0.2964, 0.7342], ["N", 0.7418, 0.1948, 0.4363], ["Ta", 0.0653, 0.4263, 0.295], ["O", 0.2968, 0.7314, 0.2972], ["N", 0.037, 0.7256, 0.212], ["Ca", 0.8546, 0.2319, 0.047], ["O", 0.6291, 0.3284, 0.0981], ["Ta", 0.0369, 0.151, 0.7727], ["O", 0.503, 0.1549, 0.8263], ["N", 0.7376, 0.6422, 0.2243], ["Ca", 0.1725, 0.9134, 0.8671], ["Ca", 0.3427, 0.3708, 0.5058], ["Ta", 0.8799, 0.7044, 0.2931], ["N", 0.2584, 0.7094, 0.0323], ["Ta", 0.4707, 0.7579, 0.6288], ["O", 0.6729, 0.4543, 0.3581], ["Ta", 0.2989, 0.0292, 0.1047], ["Ta", 0.7649, 0.0982, 0.6074], ["Ca", 0.1111, 0.3894, 0.9285], ["O", 0.8405, 0.8631, 0.2418], ["O", 0.1168, 0.7045, 0.7376], ["O", 0.2989, 0.7913, 0.5968], ["O", 0.7518, 0.9931, 0.0014], ["N", 0.9779, 0.3288, 0.7299], ["N", 0.9061, 0.7039, 0.4608], ["Ta", 0.3816, 0.7532, 0.1223], ["N", 0.3565, 0.0241, 0.9372], ["O", 0.171, 0.9565, 0.0718], ["Ca", 0.5191, 0.6149, 0.3931], ["N", 0.529, 0.3989, 0.8609], ["O", 0.2263, 0.3122, 0.339], ["O", 0.3684, 0.9064, 0.1917], ["O", 0.4051, 0.3622, 0.175], ["O", 0.4114, 0.1522, 0.1544], ["N", 0.8693, 0.0303, 0.4736], ["Ta", 0.8127, 0.3324, 0.7223], ["Ta", 0.0982, 0.6938, 0.0387], ["Ca", 0.7638, 0.598, 0.6113], ["Ca", 0.562, 0.9651, 0.8739], ["O", 0.2834, 0.2708, 0.9647], ["O", 0.6313, 0.5726, 0.0019], ["O", 0.5192, 0.3841, 0.577], ["Ta", 0.2663, 0.2909, 0.1608], ["O", 0.4938, 0.6559, 0.1909], ["Ta", 0.6557, 0.4229, 0.9473], ["Ta", 0.8891, 0.1704, 0.34], ["O", 0.4843, 0.7993, 0.4602], ["O", 0.0472, 0.4628, 0.4707], ["O", 0.8529, 0.7288, 0.734], ["O", 0.8758, 0.1605, 0.6972], ["O", 0.7798, 0.4076, 0.5645], ["O", 0.9674, 0.5515, 0.6791], ["O", 0.2817, 0.0859, 0.409], ["Ta", 0.0207, 0.9719, 0.5021], ["Ca", 0.8663, 0.5979, 0.8959], ["O", 0.1137, 0.867, 0.3892], ["O", 0.0477, 0.0749, 0.3452], ["O", 0.9927, 0.8736, 0.6361], ["Ca", 0.0199, 0.9371, 0.1968], ["O", 0.8158, 0.4463, 0.0467], ["O", 0.587, 0.6438, 0.5912], ["O", 0.9995, 0.0158, 0.8349], ["O", 0.7582, 0.2863, 0.8855], ["Ca", 0.327, 0.8958, 0.4143], ["Ta", 0.7913, 0.475, 0.218], ["O", 0.1311, 0.6656, 0.514], ["O", 0.1711, 0.2893, 0.5649], ["O", 0.0425, 0.5688, 0.9712], ["O", 0.0257, 0.8144, 0.9637], ["O", 0.8693, 0.0828, 0.197], ["O", 0.366, 0.2665, 0.7019], ["Ta", 0.3337, 0.165, 0.8462], ["O", 0.5084, 0.8719, 0.7216], ["N", 0.6734, 0.2446, 0.6594], ["Ta", 0.2613, 0.638, 0.6462], ["O", 0.1974, 0.1507, 0.1746], ["Ta", 0.7296, 0.9766, 0.1667], ["O", 0.198, 0.4824, 0.7015], ["O", 0.7178, 0.99, 0.7144], ["O", 0.5311, 0.2816, 0.3676], ["O", 0.8381, 0.3065, 0.243], ["O", 0.3453, 0.5635, 0.511], ["Ta", 0.9887, 0.7091, 0.6314], ["Ta", 0.1526, 0.1756, 0.4353], ["Ta", 0.6423, 0.7152, 0.0887], ["Ta", 0.0754, 0.422, 0.6283], ["O", 0.7582, 0.7534, 0.9789], ["Ca", 0.8601, 0.8908, 0.8452], ["O", 0.3827, 0.651, 0.7421], ["O", 0.5035, 0.7907, 0.0075], ["N", 0.0836, 0.0925, 0.5805], ["O", 0.6322, 0.1073, 0.2057], ["O", 0.6284, 0.865, 0.1752], ["Ta", 0.5278, 0.2457, 0.202], ["O", 0.7578, 0.4781, 0.7974], ["Ta", 0.6582, 0.3348, 0.4791], ["N", 0.9292, 0.5242, 0.266], ["N", 0.1319, 0.3821, 0.1337]]}, "run_times": ["r²SCAN and HSE06 on the channel's crystal in our DFT code (4 atoms): 11 s on 16 vCPUs (Intel Xeon).", "melt, quench and vibrations of the glass with PET-MAD, 6 runs (103 atoms): 727 to 2,045 s each on 4 vCPUs (AMD EPYC, Intel Xeon).", "r²SCAN relaxation of the glass in our DFT code, 6 runs (103 atoms): 327 to 917 s each on 16 vCPUs (Intel Xeon).", "levels of the glass in our DFT code, once with HSE06 and twice with dielectric-dependent PBE0, 6 runs (103 atoms): 311 to 1,018 s each on 16 vCPUs (Intel Xeon).", "melt and quench of the insulator on the channel with PET-MAD, 10 runs (282 atoms): 662 to 3,129 s each on 16 vCPUs (AMD EPYC, Intel Xeon).", "r²SCAN relaxation of the stack in our DFT code, 10 runs (372 atoms): 605 to 873 s each on 16 vCPUs (Intel Xeon)."]}